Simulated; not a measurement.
{"formula": "Co5AlO8", "space_group": "R-3m", "property": "electric field gradients and quadrupole couplings", "method": {"name": "r²SCAN+U (U = 2.3 eV on Co)", "program": "dft", "known_error": "In our tests on 74 crystals, none a known magnet or with a U, 83 quadrupole couplings lay typically 10% from the measured ones, but small ones can be far off, and in four salts with nearly degenerate d orbitals Fe's Mössbauer splittings were mostly 1.6 to 3 times too large."}, "notes": ["The gradients are for atoms at rest. Vzz is the tensor's principal value of largest size. A coupling is the size of eQVzz/h, for the isotope's tabulated quadrupole moment Q (Stone, IAEA, INDC(NDS)-0833, 2021). A site's number counts its element's sites in the structure's order.", "The gradients are those of the magnetic state, whose order, uneven filling of the orbitals or slight distortion can give a site a gradient or an asymmetry that the structure's symmetry forbids. Where it makes a site's atoms differ, the largest is given. An NQR line leaves out the hyperfine field of that order, which would split it.", "The remaining notes are on the crystal's structure and ground state.", "In our tests on oxides, the gap in r²SCAN with a U missed measured ones by 0.5 eV on average, and was about as often too wide as too narrow.", "r²SCAN+U can choose the wrong magnetic order, or give one to a crystal that really has none."], "caution": "The crystal's structure or ground state is in some doubt; see the notes after the results.", "structure": {"cell": {"a": 5.738, "c": 13.932}, "sites": [["Co", "6c", 0, 0, 0.3763], ["Co", "9d", 0.5, 0, 0.5], ["Al", "3a", 0, 0, 0], ["O", "6c", 0, 0, 0.2363], ["O", "18h", 0.1473, 0.8527, 0.0868]], "relaxed_in": "r²SCAN+U (U = 2.3 eV on Co)", "starting_structure": "a guess, made by putting other elements into another crystal's structure, and relaxing or resizing it with learned potentials"}, "values": {"sites": {"Co1": {"Vzz_1e21_V_per_m2": 0.5, "asymmetry": 0.0, "isotope": "59Co", "quadrupole_coupling_size_MHz": 5.09, "highest_NQR_line_MHz": 1.09}, "Co2": {"Vzz_1e21_V_per_m2": -1.17, "asymmetry": 0.57, "isotope": "59Co", "quadrupole_coupling_size_MHz": 11.9, "highest_NQR_line_MHz": 2.47}, "Al": {"Vzz_1e21_V_per_m2": -0.95, "asymmetry": 0.0, "Vzz_axis": "along c", "isotope": "27Al", "quadrupole_coupling_size_MHz": 3.37, "highest_NQR_line_MHz": 1.01}, "O1": {"Vzz_1e21_V_per_m2": -0.4, "asymmetry": 0.0, "isotope": "17O", "quadrupole_coupling_size_MHz": 0.248, "highest_NQR_line_MHz": 0.075}, "O2": {"Vzz_1e21_V_per_m2": -4.14, "asymmetry": 0.17, "isotope": "17O", "quadrupole_coupling_size_MHz": 2.56, "highest_NQR_line_MHz": 0.765}}}, "ground_state": {"method": "r²SCAN+U", "program": "dft", "energy_above_hull_meV_per_atom": 0, "magnetic_order": "antiferromagnetic"}, "notes_on_the_results": {"notes": ["By Löwdin's projections, Al's p orbital along the axis of Vzz holds 0.47 electrons, and the two across it 0.44 each on average. These counts move charge from anions to cations, so they compare only between sites with like neighbours, and to about 0.03 electron. In our tests an imbalance of under 0.2 electron followed the gradient poorly.", "The remaining notes are on the crystal's structure and ground state.", "The electrons with a U may settle in several states, and this is the lowest that a search found in this cell."]}, "run_times": {"this_property": ["r²SCAN+U single point with electric field gradients (28 atoms, 200 k-points, spin-polarised): 40 s on 16 vCPUs (AMD EPYC).", "r²SCAN+U single point (28 atoms, 200 k-points, spin-polarised): 53 s on 16 vCPUs (AMD EPYC).", "Together these used 25 vCPU-minutes."]}}